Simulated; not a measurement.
{"formula": "Sc2Mg", "space_group": "P-3m1", "property": "orbital make-up of the electronic states", "method": {"name": "r²SCAN, with Löwdin's projections of the states", "program": "our DFT code", "known_error": "In our tests on 61 crystals, our DFT code and VASP agreed within 0.05 eV on a centre and 1 point on a share nine times in ten, but another choice of orbitals often changes a share by 10 to 60% of itself, and typically moves a centre by 0.1 eV, or by 0.3 for an early metal's d and 0.7 for a metal's p."}, "notes": ["Our DFT code projects the states on free atoms' orbitals, made orthogonal by Löwdin's method, and our own script averages over energy, so counts and shares are approximate.", "A shell's centre is the mean energy of the middle 80% of its filled states, over all its element's atoms, and its marks are the means around their 10% and 90% points. Its count includes its share of the bonds, so a formally empty shell has one too.", "Energies are from the Fermi level, and states are counted down to −17 eV. A shell may have gaps between its marks, so its centre is a mean and needn't be a level. Weight in a distant band can pull a mark far out, and the centre too.", "Densities of states are of both spins, and are converged to about 5%, except beside narrow peaks and in dips. Those at the Fermi level are averaged over about 0.1 eV, so beside a steep edge they take in its tail.", "The rest of the states lies in shells that aren't named, such as most elements' outer s, or in no orbital, as between the atoms. Most metals' empty p shells aren't projected on, so their neighbours' counts and shares take in part of that weight.", "The d shell of Sc is wide enough to take in part of the neighbours' states, so its weight in the filled states and at the Fermi level can be too high.", "The remaining notes are on the crystal's structure and ground state.", "r²SCAN can give a metal moments that are too large, or that the real one lacks, and can choose the wrong order."], "caution": "The crystal's structure or ground state is in some doubt; see the notes after the results.", "structure": {"cell": {"a": 3.265, "c": 7.943}, "sites": [["Sc", "2d", "1/3", "2/3", 0.3368], ["Mg", "1a", 0, 0, 0]], "relaxed_in": "r²SCAN", "starting_structure": "a calculated one from the Alexandria database"}, "values": {"filled_shells": {"Sc 3d": {"electrons_per_atom": 1.9, "centre_eV": -0.94, "lower_mark_eV": -2.2, "upper_mark_eV": -0.3}}, "states_at_the_fermi_level_per_eV_per_atom": 0.56, "mean_states_per_eV_per_atom_in_ranges_from_the_fermi_level": {"−1.5 to 0 eV": 0.95, "−0.3 to 0 eV": 0.63, "0 to 0.3 eV": 0.71, "0 to 1.5 eV": 1.21}, "shares_at_the_fermi_level_percent": {"Sc 3d": 79, "the rest": 21}, "states_at_the_fermi_level_per_eV_per_atom_of_its_element": {"Sc 3d": 0.66}}, "ground_state": {"method": "r²SCAN", "program": "our DFT code", "energy_above_hull_meV_per_atom": 36, "magnetic_order": "ferromagnetic", "kind_of_order_is_decided_in_this_method": false}, "notes_on_the_results": {"notes": ["Within 1.5 eV of the Fermi level the density of states, per eV and atom and averaged over about 0.1 eV, is highest (1.45) at +1.05 eV. Within 1.5 eV of the Fermi level it is lowest (0.55) at −0.05 eV.", "The remaining notes are on the crystal's structure and ground state.", "Another structure of this formula, one from the Materials Project in space group Cmcm, lies 29 meV per atom below the crystal.", "The magnetic order is undecided, since the lowest states are too close to rank with confidence."]}, "run_times": {"this_property": ["Our DFT code, r²SCAN single point with density of states (3 atoms, 845 k-points, 4,761-point k-mesh for the density of states, spin-polarised): 15 s on 16 vCPUs (Intel Xeon)."]}}